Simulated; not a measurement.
{"formula": "BaB12H12", "space_group": "P31c", "property": "band gap", "method": {"name": "HSE06, without phonons or spin–orbit coupling, but for the values that name the coupling", "program": "dft"}, "notes": ["HSE06's band edges were sought on its k-mesh, at points where the ground state's bands lie at or near their edges, and where its own levels pointed to a narrower gap. So a place that symmetry doesn't fix is usually taken from those bands, and is only rough.", "Coordinates of k are in the reciprocal axes of the conventional cell."], "values": {"band_gap_eV": 6.96, "gap_type": "indirect", "valence_top_at": "near k = (0.37, −0.18, 0.24)", "conduction_bottom_at": "Γ", "least_direct_gap_eV": 7.0, "least_direct_gap_at": "Γ", "band_gap_with_spin_orbit_eV": 6.96}, "structure": {"cell": {"a": 7.292, "c": 11.776}, "sites": [["Ba", "2b", "1/3", "2/3", -0.0003], ["B", "6c", 0.0848, 0.4711, 0.3477], ["B", "6c", 0.1365, 0.7194, 0.4023], ["B", "6c", 0.1797, 0.5448, 0.4887], ["B", "6c", 0.2121, 0.6998, 0.2613], ["H", "6c", 0.0016, 0.7596, 0.9223], ["H", "6c", 0.0739, 0.4586, 0.5706], ["H", "6c", 0.0902, 0.4223, 0.8249], ["H", "6c", 0.1243, 0.7243, 0.1816]], "relaxed_in": "r²SCAN", "starting_structure": "a calculated one from the Materials Project"}, "ground_state": {"method": "r²SCAN", "program": "dft", "energy_above_hull_meV_per_atom": 0, "band_gap_eV": 6.26, "magnetic_order": "none"}, "notes_on_the_results": {"notes": ["Spin–orbit coupling doesn't change the gap in r²SCAN on this structure, and so is taken not to change HSE06's."], "on_the_method": {"known_error": "In our tests on 19 crystals other than halides to which it gave over 6 eV, HSE06 missed the measured gap, mostly an edge of absorption, by 0.65 eV on average, and was usually too narrow."}}, "run_times": {"this_property": ["HSE06 single point with band energies (50 atoms, 12 k-points, bands at 5 k-points): 52 s on 16 vCPUs (AMD EPYC).", "r²SCAN+SOC single point with band energies (50 atoms, 32 k-points, with a search for the band edges over many further k-points): 60 s on 16 vCPUs (AMD EPYC).", "Together these used 30 vCPU-minutes.", "Of these, the runs added for a study of the band edges with spin–orbit coupling (methods run: r²SCAN+SOC) used 16 vCPU-minutes.", "A calculation may also rest on runs that weren't added for it."]}}